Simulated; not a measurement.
{"formula": "Cs2LiLuCl6", "space_group": "Fm-3m", "property": "Bader charges", "method": {"name": "r²SCAN+rVV10, with Bader's analysis of the density", "program": "our DFT code", "known_error": "In our tests on over 100 crystals, our DFT code's and VASP's mean charges of an element differed by 0.01 e in the median, and by about 0.3 e at most, in perchlorates, where our DFT code's match a calculation with all the electrons."}, "notes": ["A Bader charge is not an oxidation state: in a salt it's usually smaller, and in an alloy it also counts how the atoms share the space.", "Our own script averages the atoms' charges, and gives any maximum of the density on a bond between two like atoms of a non-metal or metalloid to those atoms.", "The remaining notes are on the crystal's structure and ground state.", "The gap of a halide in r²SCAN+rVV10 is typically 25 to 35% too narrow, by our tests."], "values": {"mean_charges_e": {"Cs": 0.87, "Li": 0.92, "Lu": 2.13, "Cl": -0.8}, "mean_basin_volumes_Å3": {"Cs": 35.5, "Li": 3.8, "Lu": 13.0, "Cl": 31.0}}, "structure": {"cell": {"a": 10.306}, "sites": [["Cs", "8c", 0.25, 0.25, 0.25], ["Li", "4a", 0, 0, 0], ["Lu", "4b", 0.5, 0.5, 0.5], ["Cl", "24e", 0.2502, 0, 0]], "relaxed_in": "r²SCAN+rVV10", "starting_structure": "a calculated one from the Materials Project"}, "ground_state": {"method": "r²SCAN+rVV10", "program": "our DFT code", "energy_above_hull_meV_per_atom": 0, "magnetic_order": "none"}, "run_times": {"this_property": ["Our DFT code, r²SCAN+rVV10 single point with Bader charges (10 atoms, 5×5×5 k-mesh): 13 s on 4 vCPUs (AMD EPYC)."]}}